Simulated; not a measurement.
{"formula": "Ca3LaIn4", "space_group": "R-3m", "property": "electric field gradients and quadrupole couplings", "method": {"name": "r²SCAN", "program": "dft", "known_error": "In our tests on 74 crystals, 83 quadrupole couplings of various elements lay typically 10% from the measured ones, and within 25% four times in five, though small ones can be far off."}, "notes": ["The gradients are for atoms at rest. Vzz is the tensor's principal value of largest size. A coupling is the size of eQVzz/h, for the isotope's tabulated quadrupole moment Q (Stone, IAEA, INDC(NDS)-0833, 2021). A site's number counts its element's sites in the structure's order.", "Spin–orbit coupling is left out, which can move the gradients at and beside In. In our tests it moved some heavy elements' by next to nothing, and Bi's in Bi₂Se₃ by over half."], "caution": "Some of these results are doubtful; see the notes after them.", "values": {"sites": {"Ca1": {"Vzz_1e21_V_per_m2": 0.58, "asymmetry": 0.0, "isotope": "43Ca", "quadrupole_coupling_size_MHz": 0.572, "highest_NQR_line_MHz": 0.123}, "Ca2": {"Vzz_1e21_V_per_m2": 0.08, "asymmetry": 0.0, "isotope": "43Ca", "quadrupole_coupling_size_MHz": 0.081, "highest_NQR_line_MHz": 0.017}, "La": {"Vzz_1e21_V_per_m2": -2.35, "asymmetry": 0.0, "isotope": "139La", "quadrupole_coupling_size_MHz": 11.7, "highest_NQR_line_MHz": 2.51}, "In1": {"Vzz_1e21_V_per_m2": 3.5, "asymmetry": 0.0, "Vzz_axis": "along c (towards a neighbouring Ca)", "isotope": "115In", "quadrupole_coupling_size_MHz": 65.3, "highest_NQR_line_MHz": 10.9}, "In2": {"Vzz_1e21_V_per_m2": -2.69, "asymmetry": 0.0, "Vzz_axis": "along c (along its bonds to Ca and La)", "isotope": "115In", "quadrupole_coupling_size_MHz": 50.2, "highest_NQR_line_MHz": 8.36}}}, "structure": {"cell": {"a": 5.467, "c": 26.972}, "sites": [["Ca", "3a", 0, 0, 0], ["Ca", "6c", 0, 0, 0.2516], ["La", "3b", 0, 0, 0.5], ["In", "6c", 0, 0, 0.1235], ["In", "6c", 0, 0, 0.3742]], "relaxed_in": "r²SCAN", "starting_structure": "a calculated one from the Alexandria database"}, "ground_state": {"method": "r²SCAN", "program": "dft", "energy_above_hull_meV_per_atom": 7, "magnetic_order": "none"}, "notes_on_the_results": {"notes": ["By Löwdin's projections, In1's p orbital along the axis of Vzz holds 0.75 electrons, and the two across it 0.77 each on average; In2's p orbital along the axis of Vzz holds 0.79 electrons, and the two across it 0.78 each on average. These counts move charge from anions to cations, so they compare only between sites with like neighbours, and to about 0.03 electron. In our tests an imbalance of under 0.2 electron followed the gradient poorly.", "At Ca1, Ca2 and La, a coarser mesh of k-points may change the gradient by up to a quarter, or by 0.04 × 10²¹ V/m² where it is small."]}, "run_times": {"this_property": ["r²SCAN single point with electric field gradients, 2 runs (8 atoms): 9 s (864 k-points) and 12 s (1,728 k-points) on 16 vCPUs (AMD EPYC).", "r²SCAN single point (8 atoms, 500 k-points): 23 s on 4 vCPUs (AMD EPYC).", "Together these used 7.1 vCPU-minutes."]}}